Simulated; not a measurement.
{"formula": "SrLaGa3O7", "space_group": "Cmm2", "property": "point defect", "of": {"defect": "Y on Sr's site"}, "method": {"name": "HSE06 supercell at one k-point, with the atoms held where r²SCAN left them after a search in PBEsol, and corrected for its size", "program": "VASP 6.6.1, with our DFT code for the band gap and the permittivities, and pydefect 0.10.1 for the correction"}, "notes": ["Charges from +1 to −1 were calculated, in a supercell of 48 atoms whose images lie 9.7 Å apart. There, at one mean-value k-point, away from Γ, VASP relaxed eleven defect structures with PBEsol, and then, with r²SCAN, the best at each charge that the defect held. A relaxation stops, often at its first step in the second functional, once it is predicted to gain under 4 meV more in the first or 8 meV in the second, and that gain is counted. One that runs out of steps may have up to 50 meV left. The size correction (after Kumagai and Oba) uses a static permittivity of 9.1 to 14.4 by axis.", "This Y has its usual valence at a charge of +1, so at −1 the last electrons may be trapped on the host's atoms beside it. Only the nearest neighbours are listed, so longer bonds may be left out.", "The remaining notes are on the crystal's structure and ground state.", "The gap in r²SCAN is typically 20 to 30% too narrow, by our tests."], "caution": "Some of these results are doubtful; see the notes after them.", "values": {"host_band_gap_eV": 5.04, "stable_charges": null, "transition_levels": [{"charges": "+1/-1", "above_valence_band_eV": null, "below_conduction_band_eV": null}]}, "structure": {"cell": {"a": 11.395, "b": 11.372, "c": 5.336}, "sites": [["Sr", "4e", 0, 0.1616, 0], ["La", "4d", 0.3364, 0, 0.0173], ["Ga", "4c", 0.25, 0.25, 0.51], ["Ga", "4d", 0.144, 0, 0.4751], ["Ga", "4e", 0, 0.3565, 0.5426], ["O", "2a", 0, 0, 0.3273], ["O", "2b", 0, 0.5, 0.7067], ["O", "4d", 0.1485, 0, 0.8119], ["O", "4e", 0, 0.3683, 0.205], ["O", "8f", 0.1264, 0.2918, 0.7114], ["O", "8f", 0.2158, 0.1241, 0.305]], "relaxed_in": "r²SCAN", "starting_structure": "a calculated one from the Alexandria database"}, "ground_state": {"method": "r²SCAN", "program": "our DFT code", "energy_above_hull_meV_per_atom": 0, "magnetic_order": "none"}, "notes_on_the_results": {"notes": ["VASP then ran HSE06 on four of the defect's structures and on the perfect cell, with the atoms held. Those are the states that were stable in r²SCAN or might become so, and the hybrid hasn't tested any other charge. The valence-band top is the perfect cell's highest level, moved by r²SCAN's step from its k-point to the true top, and the gap of 5.0 eV is HSE06's by our DFT code.", "As the Fermi level rises through the gap, the defect's charge seems to go from +1 to −1. (+1/−1) isn't settled: at a charge of 0, the study in r²SCAN, with self-interaction taken out, traps its electron, and the hybrid binds it less than that study does, and by under 0.6 eV if at all, on a structure from that study. Whatever that state's energy, the charges +1 and −1 cross 4.80 eV above the valence-band top and 0.24 eV below the conduction-band bottom, so the donor level is at least that deep. The charge of −1 may not be stable at all, since the state at a charge of 0 may lie lower.", "Counting from the valence-band top, the study from r²SCAN's energies, in the same gap, has (+1/0) at 4.63 eV; (0/−1) at 4.64 eV. That study's energy at a charge of 0 isn't plain r²SCAN's, whose self-interaction tends to spread a carrier. The trapped electron's energy is taken from its orbital, as calculated in the same structure without that carrier. Not all of that study's levels are settled.", "At a charge of +1, it has 8 O at 2.37 to 2.97 Å, where Sr had 8 O at 2.54 to 2.98 Å. At a charge of −1, it has 7 O at 2.35 to 2.76 Å, where Sr had 8 O at 2.54 to 2.98 Å (of which 1 O is now 3.23 Å away), and one O atom has moved 0.7 Å towards the defect's site.", "With self-interaction taken out, the study in r²SCAN traps an electron 0.41 eV from the conduction-band bottom, at a charge of 0. Methods can differ by half an eV or more on such a carrier, even on one structure.", "These further numbers aren't settled. A state at a charge of 0 isn't counted, since a carrier is bound less than in r²SCAN with its self-interaction taken out. If it is counted, then by HSE06's own states, at +1, 0 and −1, (+1/0) lies 0.01 eV inside the conduction band.", "HSE06 often makes so wide a gap too narrow, by a few tenths of an eV or, in the widest, by over 2 eV, so levels may lie further from one edge or both than is given, and one just inside the true gap may be missed."], "on_the_method": {"known_error": "Twenty donors' levels were 0.13 eV from measured ones on average, but the eight deeper than 0.1 eV were 0.3 off and the worst 1.2."}}, "run_times": {"this_property": ["Our DFT code, r²SCAN single point (24 atoms, 24 k-points): 16 s on 4 vCPUs (AMD EPYC).", "Our DFT code, HSE06 single point with band energies (24 atoms, 16 k-points, bands at 1 k-point): 93 s on 16 vCPUs (AMD EPYC).", "Our DFT code, r²SCAN single point with band energies (24 atoms, 54 k-points, bands at 4 k-points): 26 s on 4 vCPUs (AMD EPYC).", "Our DFT code, r²SCAN DFPT Γ-point phonons, permittivity and Born charges with their ground state (24 atoms, 24 k-points, further k-points of its own for the field's response): 74 s on 16 vCPUs (AMD EPYC).", "pydefect, finite-size charge corrections, 19 runs: 1 to 3 s each on 4 vCPUs, summing to 39 s.", "Its runs, timed or not, include those on the perfect crystal, and the semilocal search for the defect's structures."]}}